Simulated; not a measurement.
{"formula": "NiPdPtGa", "space_group": "F-43m", "property": "altermagnetism and spin splitting", "method": {"name": "r²SCAN", "program": "dft", "known_error": "Its classing of a given order agreed with a second analysis for all 137 antiferromagnets in our tests, so it is as sure as the calculated order and structure."}, "notes": ["In the calculated order, spins are opposed in half of the Ni–Ni pairs at 4.25 Å and in all at 6.02 Å. The real crystal's pattern can be another.", "The values leave out spin–orbit coupling."], "caution": "The crystal's structure or ground state is in some doubt; see the notes after the results.", "values": {"is_altermagnet": false, "largest_spin_moment_within_a_sphere_μB": 0.54}, "structure": {"cell": {"a": 6.015}, "sites": [["Ni", "4a", 0, 0, 0], ["Pd", "4c", 0.25, 0.25, 0.25], ["Pt", "4d", 0.75, 0.75, 0.75], ["Ga", "4b", 0.5, 0.5, 0.5]], "relaxed_in": "r²SCAN", "starting_structure": "a calculated one from the Alexandria database"}, "ground_state": {"method": "r²SCAN", "program": "dft", "energy_above_hull_meV_per_atom": 69, "magnetic_order": "antiferromagnetic"}, "notes_on_the_results": {"notes": ["It isn't an altermagnet, since a translation takes one spin's atoms to the other's, which makes the two spins' bands the same at every k-point. None of the orders that were searched is one.", "The remaining notes are on the crystal's structure and ground state.", "DFT often gives a metal weak moments that the real one lacks, so this one's may not be real."]}}